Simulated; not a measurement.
{"formula": "FeSn2", "space_group": "I4/mcm", "property": "magnetic moments under pressure", "method": {"name": "r²SCAN, from cells of slightly less and more volume with the shape and atoms relaxed, at 0 K", "program": "dft", "known_error": "In our tests of r²SCAN on three strongly magnetic metals, the net moment's fall with pressure was within 12% of the measured one in two of them, but three times too small in YFe₂, and in 29 crystals whose d ln m/d ln V was 1 or more, another meta-GGA found no magnetic order in half, and typically differed by a factor of two in the rest."}, "notes": ["The values leave out spin–orbit coupling.", "The remaining notes are on the crystal's structure and ground state.", "r²SCAN puts the magnetic metals Cr, Fe and Co too low in energy beside many of their compounds, so one that has been made can seem unstable, most of all where that element is among its competing phases. r²SCAN puts grey tin, the reference for Sn, about 0.1 eV per atom too far below white tin, the metal (against the real difference in Mehl et al., arXiv:2010.07168). So a metal's formation energy can be about 0.1 eV too high for each Sn atom, as our fit to measured intermetallics also finds, with a wide scatter. That changes its energy above the hull only where elemental Sn is a competing phase.", "r²SCAN can give a metal moments that are too large, or that the real one lacks, and can choose the wrong order."], "structure": {"cell": {"a": 6.589, "c": 5.311}, "sites": [["Fe", "4a", 0, 0, 0.25], ["Sn", "8h", 0.1611, 0.6611, 0]], "relaxed_in": "r²SCAN", "starting_structure": "a measured one from the Crystallography Open Database"}, "values": {"log_moment_slope_with_log_volume": 1.22, "hydrostatic_bulk_modulus_GPa": 79.7}, "ground_state": {"method": "r²SCAN", "program": "dft", "energy_above_hull_meV_per_atom": 124, "magnetic_order": "antiferromagnetic"}, "notes_on_the_results": {"notes": ["With 2% less and more volume (steps of 0.02 in ln V), and the shape and atoms relaxed, in the same magnetic order, the pressure changes by +1.67 and −1.52 GPa, which is a bulk modulus of 79.7 GPa. Each 1% of volume changes a by 0.36% and c by 0.29%.", "The integral of the spin density's size, which is 0.96 μB per atom, changes by −2.51% when squeezed and by +2.36% when stretched, so d ln m/d ln V is 1.22."]}, "run_times": {"this_property": ["r²SCAN relaxation in a fixed cell, 5 runs (12 atoms, 384 k-points, spin-polarised): from 16 s (1 step) to 50 s (3 steps) on 16 vCPUs (AMD EPYC), summing to 2.6 min."]}}